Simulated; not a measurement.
{"step": "Si3H8* → SiH3SiH2* + SiH3*", "covered_by": "iPr-dad*, 1 in the cell, or 0.7 a nm²", "abbreviations": {"iPr-dad": "1,4-diisopropyl-1,4-diazabutadiene, C8H16N2"}, "face": "CoSi₂(111)", "about": "Part of a network of reactions for the thermal atomic layer deposition of CoSi2 on itself. The slab was cut from the crystal at rev-vdW-DF2's lattice (a = 5.349 Å), and is 10.7 Å thick, with its lowest 50% of atoms held and Si outermost. In rev-vdW-DF2 it had the lowest surface energy of 18 endings of 9 low-index faces that aren't polar, each in its smallest cell, at chemical potentials midway between those of the film's equilibria with its two neighbouring solids. In rev-vdW-DF2's tests of this slab with Cl, CO and an adatom, a finer k-mesh than the energies' moved an energy of adsorption by up to 0.02 eV (1.6%), a wider cell (where the site was the same) by 0.01 eV (1.2%), and more held layers by 0.09 eV (7.5%), where the percentages are of those energies' mean size.", "method": "Plane-wave PAW DFT in our DFT code. rev-vdW-DF2 made the structures and vibrations, from starts that learned potentials proposed, and r²SCAN+rVV10, optB88-vdW and RPBE are single points on those structures. optB88-vdW is close kin to rev-vdW-DF2, so their agreement shows little. RPBE has no dispersion, so it binds large fragments too weakly, to the slab and to each other. A star marks what is adsorbed. Energies are electronic, with no zero-point energy unless they say so. PET-MAD ran with D3 dispersion. The slab is Co48Si96, with its lowest 72 atoms held, in a cell of 1.49 nm² by 30 Å, with a dipole correction. Its k-mesh is 2×2 shifted for structures and 3×3 shifted for energies, which are extrapolated from a Gaussian smearing of 0.2 eV. Each energy had a search for lower electronic states. rev-vdW-DF2's also tested for a magnet, and the other methods have spin only where it found one. In a bond or a structure the slab's atoms are marked (s) and the layer's (l), and z is from the slab's highest atom under the layer alone. Atoms count as bonded within 1.22 times the sum of their covalent radii plus 0.1 Å, and hollows of different stacking aren't told apart. Wavenumbers are with the slab held still, so by the reduced mass the stretch of a bond to one of its atoms is too low, by up to about half where that atom is much the lighter. The layer is held still too, so the stretch of a heavy atom's bond to one of its light atoms can be several times too low. The layer's copies are spectators, and whatever the equation names is added to them. Every structure has that same count, which stay whole on the slab but are arranged anew, and its energy is taken against the layer alone, as its own search arranged it, which needn't be the lowest way. What is added can squeeze the spectators into the rest of a small cell, which can cost more than on a wide face at this coverage. Only a metal atom that is added, bare or in a complex, may bond to spectators, and not if one of its ligands is their like. Any other bond to one counts as another species, and so as another step. Whether such a layer would form, or last at a process's temperature, isn't tested here. Each reactant and product is at its lowest found, in a cell of its own with the whole layer. But Si3H8* was sought by landing the free molecule, so a lower form may lie behind a barrier. A path may pass through such a form, and the values still count from the given one.", "the_layer_alone_in_rev-vdW-DF2": {"copies_by_their_bonds": {"N to 1 Co and 1 Si (×2)": 1}}, "search": "The learned potential PET-MAD began 18 scans and 40 guesses with the bonds half made, tried tops in 112 further arrangements of the spectators, and refined the lowest. DFT tried 3 of its lowest paths, and a lower one may exist. Moves between sites, of the spectators too, are taken to be faster than the step.", "known_errors": ["Against 15 barriers of small molecules on Ru, Rh, Ir and NiAl, derived from measurements (three are those of functionals that match molecular beams, one of them RPBE), the mean absolute error was 0.41 eV (46% of the mean size) in rev-vdW-DF2, 0.50 (55%) in r²SCAN+rVV10, 0.35 (39%) in optB88-vdW and 0.16 (18%) in RPBE. On average rev-vdW-DF2 put the 7 from the gas 0.56 eV (77%) too low, the 5 splittings on the surface 0.29 eV (31%) too low and the 3 recombinations 0.28 eV (22%) too high. In rev-vdW-DF2, 29 differences between them of over 0.2 eV (0.87 on average) were 58% off, and 86% had the right sign. So rev-vdW-DF2 missed our pass mark (0.2 eV and 25%, with differences under 50% off and 85% right in sign). RPBE met it. Trends between faces are barely tested. No measured case had a halogen, a precursor or a large ligand, or was on Mo or a silicide.", "That check is of clean faces. Among spectators only two values were checked, water's binding among O on Ru and CO's barrier to burning among O on Rh (with 0.44 of a layer, against the measured 0.5), and the mean absolute error was 0.18 eV (20% of the mean size) in rev-vdW-DF2, 0.33 (37%) in r²SCAN+rVV10, 0.18 (21%) in optB88-vdW and 0.27 (30%) in RPBE. These are too few for a pass.", "A lower arrangement may exist. A fragment that is no step's reactant has seldom had such a start.", "Of 161 random states and tops on covered faces, a search twice as long from another seed found one lower by over 0.1 eV for 29 (18%), by 1.12 eV at most, and only a higher one for 25. It found one for 1 of the 2 that had none.", "In 14 random cases with no spin in the narrower cells, VASP's r²SCAN+rVV10 gave the saddles' heights over their two ends within 0.008 eV of this program's on average (1.0% of their mean size), and 0.04 eV at worst."], "outcome": "The top is a saddle that was converged on DFT's forces, with a negative curvature along its mode. DFT relaxations from its two sides gave the structures before and after it. Those could stop at 0.05 eV/Å, so either may be a shelf and no true minimum.", "top_above_the_reactants_eV": {"covered": {"rev-vdW-DF2": 0.82, "r²SCAN+rVV10": 0.79, "optB88-vdW": 0.95, "RPBE": 1.06, "range": "0.27 eV, 30% of their mean size (0.16 eV without RPBE)"}, "clean": {"rev-vdW-DF2": 0.76, "r²SCAN+rVV10": 0.73, "optB88-vdW": 0.88, "RPBE": 0.97}}, "top_above_the_free_molecule_eV": {"covered": {"rev-vdW-DF2": 0.14, "r²SCAN+rVV10": 0.15, "optB88-vdW": 0.12, "RPBE": 1.36, "range": "1.24 eV, 280% of their mean size (0.03 eV without RPBE)", "signs": "agree"}, "clean": {"rev-vdW-DF2": 0.24, "r²SCAN+rVV10": 0.24, "optB88-vdW": 0.26, "RPBE": 1.26}}, "top_above_the_products_eV": {"covered": {"rev-vdW-DF2": 2.35, "r²SCAN+rVV10": 2.67, "optB88-vdW": 2.25, "RPBE": 2.37, "range": "0.42 eV, 17% of their mean size (0.42 eV without RPBE)"}, "clean": {"rev-vdW-DF2": 2.59, "r²SCAN+rVV10": 3.16, "optB88-vdW": 2.3, "RPBE": 2.45}}, "reaction_energy_eV": {"covered": {"rev-vdW-DF2": -1.53, "r²SCAN+rVV10": -1.88, "optB88-vdW": -1.3, "RPBE": -1.3, "range": "0.58 eV, 39% of their mean size (0.58 eV without RPBE)", "signs": "agree"}, "clean": {"rev-vdW-DF2": -1.83, "r²SCAN+rVV10": -2.43, "optB88-vdW": -1.42, "RPBE": -1.48}}, "rise_of_the_top_from_the_clean_face_eV": {"rev-vdW-DF2": -0.1, "r²SCAN+rVV10": -0.09, "optB88-vdW": -0.14, "RPBE": 0.11, "range": "0.25 eV, 227% of their mean size (0.05 eV without RPBE)", "signs": "differ, but only by RPBE's"}, "rates": {"about": "By transition-state theory, at kT/h over the highest in free energy of the top and the two sides, with no tunnelling, diffusion or count of equivalent paths. Where two fragments meet, a constant is per site, and is to be multiplied by both coverages. The adsorbate's atoms vibrate harmonically on a rigid slab, with imaginary modes and those under 50 cm⁻¹ raised to that, which understates the entropy of what is loosely bound. They leave out the layer's own vibrations and the entropy of its arrangements.", "°C": [200, 300, 400], "forward": {"rev-vdW-DF2_zero_point_change_to_the_top_eV": -0.03, "rev-vdW-DF2_prefactor_over_the_top_at_300_°C_per_s": "6.2e+11", "log10_rate_constant_per_s": {"rev-vdW-DF2": [3.4, 4.8, 5.9], "r²SCAN+rVV10": [3.7, 5.1, 6.1], "optB88-vdW": [2.0, 3.7, 4.9], "RPBE": [0.8, 2.7, 4.1], "range": [2.9, 2.4, 2.0], "range_without_RPBE": [1.7, 1.4, 1.2]}}, "backward": {"rev-vdW-DF2_zero_point_change_to_the_top_eV": -0.02, "rev-vdW-DF2_prefactor_over_the_top_at_300_°C_per_s": "6.6e+12", "log10_rate_constant_per_s": {"rev-vdW-DF2": [-12.1, -7.7, -4.7], "r²SCAN+rVV10": [-15.5, -10.6, -7.1], "optB88-vdW": [-11.0, -6.8, -3.9], "RPBE": [-12.2, -7.8, -4.7], "range": [4.5, 3.8, 3.2], "range_without_RPBE": [4.5, 3.8, 3.2]}}, "from_the_gas": {"about": "Of an ideal gas that is trapped at every collision, and then either leaves or takes this step, on 15 sites a nm². It assumes a free way to where the path begins, which may be a ready hole in the layer, so the real chance may be orders of magnitude lower.", "collisions_per_site_and_s_at_10_Pa": [8400.0, 7600.0, 7000.0], "log10_chance_per_collision_if_the_way_in_is_free": {"rev-vdW-DF2": [-6.5, -6.1, -5.8], "r²SCAN+rVV10": [-6.6, -6.2, -5.9], "optB88-vdW": [-6.3, -6.0, -5.7], "RPBE": [-19.6, -16.9, -15.0], "range": [13.3, 10.9, 9.3], "range_without_RPBE": [0.3, 0.2, 0.2]}}}, "in_rev-vdW-DF2": {"apart": {"Si3H8*": "it lies clear of the slab", "SiH3SiH2*": "Si to 1 Co and 2 Si", "SiH3*": "Si to 1 Co and 3 Si"}, "along_the_path": {"before": {"eV_against_the_top_on_the_structures_mesh": -0.79, "parting_Si5–Si8_Å": 2.36, "bonded": "it lies clear of the slab"}, "top": {"eV_against_the_top_on_the_structures_mesh": 0.0, "parting_Si5–Si8_Å": 2.58, "bonded": "Si to 1 Si (×2)"}, "after": {"eV_against_the_top_on_the_structures_mesh": -1.65, "parting_Si5–Si8_Å": 3.51, "bonded": "Si to 1 Si; Si to 1 Co and 2 Si"}}, "at_the_top": {"bonds_to_the_slab_Å": {"Si5–Si(s)": [2.52], "Si8–Si(s)": [2.85]}, "own_bonds_Å": {"Si1–H2": 1.5, "Si1–H3": 1.5, "Si1–H4": 1.5, "Si1–Si5": 2.36, "Si5–H6": 1.52, "Si5–H7": 1.51, "Si5–Si8": 2.58, "Si8–H9": 1.51, "Si8–H10": 1.49, "Si8–H11": 1.5}, "bader_charge_e": -0.07, "bader_charges_e": {"Si1": 1.9, "Si5": 1.25, "Si8": 1.93}, "work_function_eV": {"the_layer_alone": 4.18, "with_it": 4.32}, "wavenumbers_cm-1": "168i 43 62 70 92 107 133 154 230 263 402 422 438 469 492 526 587 659 768 839 857 903 908 913 930 1897 2026 2043 2108 2119 2129 2143 2152", "to_the_nearest_spectators_Å": ["H7–H(l) 2.35"], "structure_Å": "Si1 0.00 0.00 3.53; H2 -1.27 0.76 3.30; H3 0.29 0.02 5.00; H4 -0.23 -1.42 3.12; Si5 1.77 0.93 2.28; H6 2.52 -0.23 1.63; H7 2.81 1.54 3.20; Si8 0.78 3.29 2.57; H9 0.90 2.90 4.03; H10 -0.63 3.74 2.42; H11 1.79 4.38 2.34; Si(s) 1.26 2.01 0.07; H(l) 4.91 0.63 3.73"}}, "notes": ["Some of the clean face's values are from a cell of another width.", "In RPBE the reactant lies above the free molecule at this structure, so barriers and rates from that state mean little there."], "notes_on_the_results": {"doubts": ["SiH3SiH2* on the clean face is 0.34 eV higher in rev-vdW-DF2 in the lowest pose found with no bond past the usual limit."]}, "run_times": ["a search for a fragment's layers with the learned potential PET-MAD (274 atoms): 5,647 s on 16 vCPUs (AMD EPYC).", "anneals by molecular dynamics, and relaxations with a learned potential, and not DFT (170 atoms): 119 s on one shared H100.", "relaxations with a learned potential, and not DFT (170 atoms): 2 s on one shared H100.", "rev-vdW-DF2 relaxation of a slab in our DFT code, 5 runs (170 atoms): 358 to 687 s each on 16 vCPUs (AMD EPYC).", "rev-vdW-DF2 single point on a slab in our DFT code, with a search for lower electronic states, 4 runs (170 to 181 atoms): 105 to 1,250 s each on 16 vCPUs (AMD EPYC, Intel Xeon).", "a search for a fragment's poses with the learned potential PET-MAD (155 atoms): 873 s on 16 vCPUs (AMD EPYC).", "a search for a step's saddles with the learned potential PET-MAD, 2 runs (155 to 181 atoms): 4,178 to 4,895 s each on 16 vCPUs (AMD EPYC, Intel Xeon).", "a search for a fragment's poses among spectators with the learned potential PET-MAD (181 atoms): 543 s on 16 vCPUs (AMD EPYC).", "rev-vdW-DF2 search for a saddle and its ends in our DFT code, with the learned potential PET-MAD choosing the steps (181 atoms): 1,863 s on 16 vCPUs (AMD EPYC).", "r²SCAN+rVV10 single point on a slab in our DFT code, with a search for lower electronic states, 2 runs (170 to 181 atoms): 313 to 1,157 s each on 16 vCPUs (AMD EPYC, Intel Xeon).", "optB88-vdW single point on a slab in our DFT code, with a search for lower electronic states, 2 runs (170 to 181 atoms): 128 to 367 s each on 16 vCPUs (AMD EPYC, Intel Xeon).", "RPBE single point on a slab in our DFT code, with a search for lower electronic states, 2 runs (170 to 181 atoms): 69 to 94 s each on 16 vCPUs (AMD EPYC).", "rev-vdW-DF2 force constants of an adsorbate by finite differences in our DFT code, 2 runs (181 atoms): 1,203 to 2,223 s each on 16 vCPUs (Intel Xeon)."]}